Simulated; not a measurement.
{"formula": "CuMgPdO4", "space_group": "Imma", "property": "band gap", "method": {"name": "HSE06, without phonons or spin–orbit coupling", "program": "dft", "known_error": "In our tests on nine magnetic oxides of copper, HSE06's gap was always wider than the measured one, by 1.4 eV on average."}, "notes": ["Whether the gap is direct is judged in the zone of the magnetic cell, which is twice as large as the crystal's primitive cell and folds its bands.", "The remaining notes are on the crystal's structure and ground state.", "r²SCAN binds monovalent Cu in oxides too weakly against divalent Cu and the metal, by about 0.1 eV for each Cu atom in our test against measurement. So it makes Cu₂O unstable against CuO and Cu, though the real one is stable.", "r²SCAN can choose the wrong magnetic order, or give one to a crystal that really has none."], "values": {"band_gap_eV": 2.2, "gap_type": "indirect", "least_direct_gap_eV": 2.39, "sizes_of_the_largest_moments_within_atomic_spheres_μB": {"Cu": 0.75, "O": 0.13}}, "structure": {"cell": {"a": 5.754, "b": 5.961, "c": 9.012}, "sites": [["Cu", "4c", 0.25, 0.25, 0.25], ["Mg", "4e", 0, 0.25, 0.6554], ["Pd", "4a", 0, 0, 0], ["O", "8h", 0, 0.0291, 0.2229], ["O", "8i", 0.2309, 0.25, 0.982]], "relaxed_in": "r²SCAN", "starting_structure": "a calculated one from the Alexandria database"}, "ground_state": {"method": "r²SCAN", "program": "dft", "energy_above_hull_meV_per_atom": 41, "band_gap_eV": 0.64, "magnetic_order": "antiferromagnetic"}, "run_times": {"this_property": ["HSE06 single point with band energies (28 atoms, 30 k-points, bands at 5 k-points, spin-polarised): 1.8 min on 16 vCPUs (AMD EPYC)."]}}